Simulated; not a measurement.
{"formula": "MgInMoF6", "space_group": "P-31c", "property": "band gap", "method": {"name": "HSE06, without phonons or spin–orbit coupling", "program": "dft", "known_error": "In our one test on a magnet of a 4d or 5d metal HSE06's gap was about 2 eV wider than the measured one, and in 44 magnetic insulators of 3d metals it missed by 0.7 eV on average."}, "notes": ["The least direct gap is taken within one spin.", "HSE06's band edges were sought on its k-mesh, at points where the ground state's bands lie at or near their edges, and where its own levels pointed to a narrower gap. So a place that symmetry doesn't fix is usually taken from those bands, and is only rough.", "Excitations within a partly filled d shell can absorb light far below this gap.", "HSE06 with spin–orbit coupling isn't set up here for magnets.", "Spin–orbit coupling, which is left out, may change this gap.", "An atomic sphere holds only a third to three quarters of a 4d or 5d ion's spin.", "Coordinates of k are in the reciprocal axes of the conventional cell.", "The remaining notes are on the crystal's structure and ground state.", "The gap in r²SCAN+U may be too narrow, but a U on Mo or W can also open a gap in a crystal that is really a metal.", "r²SCAN+U can choose the wrong magnetic order, or give one to a crystal that really has none."], "caution": "The crystal's structure or ground state is in some doubt; see the notes after the results.", "values": {"band_gap_eV": 4.0, "gap_type": "indirect", "valence_top_at": "near k = (0.65, −0.33, 0.34)", "conduction_bottom_at": "M", "least_direct_gap_eV": 4.13, "least_direct_gap_at": "M", "band_gap_with_spin_orbit_eV": null, "sizes_of_the_largest_moments_within_atomic_spheres_μB": {"Mo": 1.76}}, "structure": {"cell": {"a": 5.454, "c": 11.801}, "sites": [["Mg", "2c", "1/3", "2/3", 0.25], ["In", "2b", 0, 0, 0], ["Mo", "2d", "2/3", "1/3", 0.25], ["F", "12i", 0.0101, 0.3722, 0.1595]], "relaxed_in": "r²SCAN+U (U = 2.7 eV on Mo)", "starting_structure": "a calculated one from the Alexandria database"}, "ground_state": {"method": "r²SCAN+U", "program": "dft", "energy_above_hull_meV_per_atom": 72, "band_gap_eV": 3.76, "magnetic_order": "ferromagnetic", "kind_of_order_is_decided_in_this_method": false}, "notes_on_the_results": {"notes": ["Both edges belong to the majority spin.", "The remaining notes are on the crystal's structure and ground state.", "The lowest calculated mixture of competing phases rests on the fitted energy of Mo, with which that metal's compounds are usually off by 0.1 eV for each of its atoms, and seldom by over 0.3. Alloys and other metal-rich compounds of Mo are left out in r²SCAN+U, and one of them might lower the mixture.", "The magnetic order is undecided, since the lowest states are too close to rank with confidence.", "The gap depends on the order: in r²SCAN+U and on the same k-points, another state, with opposed spins and no net moment, has a gap that is 0.20 eV wider."]}, "run_times": {"this_property": ["HSE06 single point with band energies (18 atoms, 32 k-points, bands at 2 k-points, spin-polarised): 43 s on 16 vCPUs (AMD EPYC).", "PBEsol+U single point (18 atoms, 12 k-points, spin-polarised): 8 s on 4 vCPUs (AMD EPYC).", "HSE06 single point (18 atoms, 32 k-points, spin-polarised): 57 s on 16 vCPUs (AMD EPYC).", "Together these used 27 vCPU-minutes."]}}